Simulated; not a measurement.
{"fragment": "CuI", "formula": "CuI", "covered_by": "Cu*, 32 in the cell, or 21.9 a nm²", "face": "θ-CuAl₂(001)", "about": "Part of a network of reactions for the thermal atomic layer deposition of CuAl2 on itself. The slab was cut from the crystal at rev-vdW-DF2's lattice (a = 6.044, c = 4.870 Å), and is 7.1 Å thick, with its lowest 55% of atoms held and Al outermost. In rev-vdW-DF2 it had the lowest surface energy of 29 endings of 9 low-index faces that aren't polar, each in its smallest cell, at chemical potentials midway between those of the film's equilibria with its two neighbouring solids. In rev-vdW-DF2's tests of this slab with Cl, CO and an adatom, a finer k-mesh than the energies' moved an energy of adsorption by up to 0.07 eV (5.8%), a wider cell (where the site was the same) by 0.02 eV (1.8%), and more held layers by 0.10 eV (8.0%), where the percentages are of those energies' mean size. The film is taken to be this form of the crystal, though it may grow in another, or be amorphous.", "method": "Plane-wave PAW DFT in our DFT code. rev-vdW-DF2 made the structures and vibrations, from starts that learned potentials proposed, and r²SCAN+rVV10, optB88-vdW and RPBE are single points on those structures. optB88-vdW is close kin to rev-vdW-DF2, so their agreement shows little. RPBE has no dispersion, so it binds large fragments too weakly, to the slab and to each other. A star marks what is adsorbed. Energies are electronic, with no zero-point energy unless they say so. PET-MAD ran with D3 dispersion. The slab is Al64Cu24, with its lowest 48 atoms held, in a cell of 1.46 nm² by 25 Å, with a dipole correction. Its k-mesh is 3×3 for structures and 3×3 for energies, which are extrapolated from a Gaussian smearing of 0.2 eV. Each energy had a search for lower electronic states. rev-vdW-DF2's also tested for a magnet, and the other methods have spin only where it found one. In a bond or a structure the slab's atoms are marked (s) and the layer's (l), and z is from the slab's highest atom under the layer alone. Atoms count as bonded within 1.22 times the sum of their covalent radii plus 0.1 Å, and hollows of different stacking aren't told apart. Wavenumbers are with the slab held still, so by the reduced mass the stretch of a bond to one of its atoms is too low, by up to about half where that atom is much the lighter. The layer is held still too, so the stretch of a heavy atom's bond to one of its light atoms can be several times too low. The layer serves as the surface. Its atoms stay near their places in the lowest arrangement found in which all touch the slab, and none of the slab's moves by over about 1.8 Å. Each energy is taken against that layer alone. Whatever the equation names is added to the whole layer. Whether such a layer would form, or last at a process's temperature, isn't tested here.", "the_layer_alone_in_rev-vdW-DF2": {"copies_by_their_bonds": {"Cu to 2 Al": 9, "Cu to 4 Al and 1 Cu": 8, "Cu to 1 Al": 6, "Cu to 3 Al": 5, "Cu to 7 Al and 1 Cu": 2, "Cu to 6 Al and 1 Cu": 1, "Cu to 6 Al and 2 Cu": 1}, "contacts_of_bonding_length_between_copies": {"Cu–Cu": 73}, "it_rebuilds_the_face": "It moves atoms of the slab by up to about 1.6 Å."}, "known_errors": ["Against 9 binding energies of H, O and small molecules on Ru, Rh and Ir, derived from measurements, the mean absolute error was 0.33 eV (29% of the mean size) in rev-vdW-DF2, 0.49 (43%) in r²SCAN+rVV10, 0.33 (29%) in optB88-vdW and 0.29 (25%) in RPBE. In rev-vdW-DF2, all of them were too strong. RPBE's error is mostly that of NH₃ and two alkanes, which it binds too weakly or not at all. In rev-vdW-DF2, 7 differences between them of over 0.2 eV (0.61 on average) were 25% off, and 100% had the right sign. So rev-vdW-DF2 missed our pass mark (0.2 eV and 25%, with differences under 50% off and 85% right in sign). Trends between faces are barely tested. No measured case had a halogen, a precursor or a large ligand, or was on Mo or a compound.", "In all 26 whole reactions that were checked against tabulated enthalpies (of metal halides, carbonyls and RuO₄), all four methods put the way from the gaseous precursor to the film too far uphill, by a mean 1.6 to 1.9 eV a molecule (47% to 57% of the mean size). Their spread doesn't show this error, and how it's shared among the steps is unknown.", "That check is of clean faces. Among spectators only two values were checked, water's binding among O on Ru and CO's barrier to burning among O on Rh (with 0.44 of a layer, against the measured 0.5), and the mean absolute error was 0.18 eV (20% of the mean size) in rev-vdW-DF2, 0.33 (37%) in r²SCAN+rVV10, 0.18 (21%) in optB88-vdW and 0.27 (30%) in RPBE. These are too few for a pass.", "A lower arrangement may exist. A fragment that is no step's reactant has seldom had such a start.", "Of 161 random states and tops on covered faces, a search twice as long from another seed found one lower by over 0.1 eV for 29 (18%), by 1.12 eV at most, and only a higher one for 25. It found one for 1 of the 2 that had none.", "In 14 random cases with no spin in the narrower cells, VASP's r²SCAN+rVV10 gave the saddles' heights over their two ends within 0.008 eV of this program's on average (1.0% of their mean size), and 0.04 eV at worst."], "search": "The learned potential PET-MAD relaxed 40 starts, and then 16 changes to the lowest. The starts brought the free molecule down onto the layer, and as that could bond its centre to the surface, 24 more were docked. Another learned potential relaxed the lowest again, with more starts. DFT relaxed 5 of the proposed structures.", "reaction": "CuI(g) → CuI*", "its_energy_eV": {"covered": {"r²SCAN+rVV10": -4.12, "optB88-vdW": -3.22, "RPBE": -2.41, "signs": "agree"}, "clean": {"rev-vdW-DF2": -3.19, "r²SCAN+rVV10": -3.51, "optB88-vdW": -3.18, "RPBE": -2.55}}, "rise_from_the_clean_face_eV": {"r²SCAN+rVV10": -0.61, "optB88-vdW": -0.04, "RPBE": 0.14, "signs": "differ, but only by RPBE's"}, "in_rev-vdW-DF2": {"bonded": "Cu to 1 Al and 5 Cu; I to 3 Cu", "bonded_on_the_clean_face": "Cu to 4 Al and 1 Cu; I to 1 Al", "bonds_to_the_slab_Å": {"Cu1–Cu(l)": [2.42, 2.55, 2.57, 2.6, 2.65], "Cu1–Al(s)": [2.7], "I2–Cu(l)": [2.66, 2.73, 3.01]}, "own_bonds_Å": {"Cu1–I2": 2.69}, "bader_charge_e": -0.31, "bader_charges_e": {"Cu1": -0.03, "I2": -0.28}, "work_function_eV": {"the_layer_alone": 4.71, "with_it": 4.68}, "wavenumbers_cm-1": "49 61 91 98 110 164", "structure_Å": "Cu1 0.00 0.00 2.40; I2 1.96 0.82 4.06; Al(s) 0.49 -0.70 -0.16; Cu(l) -1.17 -2.13 1.66; Cu(l) 1.62 -1.89 1.76; Cu(l) -2.63 -0.27 2.49; Cu(l) 2.04 0.88 1.05; Cu(l) -1.47 0.74 0.63; Cu(l) 3.67 -0.53 2.53; Cu(l) 3.52 2.30 2.38"}, "doubts": ["Some of these results are doubtful; see the notes after them."], "notes_on_the_results": {"doubts": ["CuI* moves distant atoms of the slab or the layer by up to 1.27 Å, so its energy may include a change of the face itself.", "In rev-vdW-DF2 3 of 5 starts of CuI* didn't stay as they were. The lowest of those moved an atom of the surface by 1.6 Å, 0.25 eV below the given state, which may be short-lived.", "On PET-MAD 5 of 40 starts of CuI* broke up, so it may split as it lands. Its state is only the lowest that stayed whole.", "The layer itself may not last. In rev-vdW-DF2 a structure of it in which one of the slab's atoms left its site lay 0.98 eV lower, and was set aside."]}, "run_times": ["a search for a fragment's layers with the learned potential PET-MAD (123 atoms): 3,510 s on 16 vCPUs (AMD EPYC).", "anneals by molecular dynamics, and relaxations with a learned potential, and not DFT (120 atoms): 101 s on one shared H100.", "relaxations with a learned potential, and not DFT, 2 runs (120 to 122 atoms): 2 to 6 s each on one shared H100.", "rev-vdW-DF2 relaxation of a slab in our DFT code, 9 runs (120 to 122 atoms): 137 to 338 s each on 32 vCPUs (AMD EPYC).", "rev-vdW-DF2 single point on a slab in our DFT code, with a search for lower electronic states, 7 runs (120 to 122 atoms): 57 to 590 s each on 16 vCPUs (AMD EPYC, Intel Xeon).", "a search for a fragment's poses with the learned potential PET-MAD (122 atoms): 602 s on 16 vCPUs (AMD EPYC).", "r²SCAN+rVV10 single point on a slab in our DFT code, with a search for lower electronic states, 3 runs (120 to 122 atoms): 229 to 394 s each on 16 vCPUs (AMD EPYC, Intel Xeon).", "optB88-vdW single point on a slab in our DFT code, with a search for lower electronic states, 3 runs (120 to 122 atoms): 53 to 149 s each on 16 vCPUs (AMD EPYC, Intel Xeon).", "RPBE single point on a slab in our DFT code, with a search for lower electronic states, 3 runs (120 to 122 atoms): 53 to 189 s each on 16 vCPUs (AMD EPYC, Intel Xeon).", "rev-vdW-DF2 force constants of an adsorbate by finite differences in our DFT code (122 atoms): 728 s on 16 vCPUs (Intel Xeon).", "rev-vdW-DF2 relaxation of a slab in our DFT code (120 atoms): 1,184 s on 16 vCPUs (Intel Xeon)."]}